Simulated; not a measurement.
{"formula": "Sr3Ag4Ga2", "space_group": "C2/m", "property": "orbital make-up of the electronic states", "method": {"name": "r²SCAN, with Löwdin's projections of the states", "program": "our DFT code", "known_error": "In our tests on 61 crystals, our DFT code and VASP agreed within 0.05 eV on a centre and 1 point on a share nine times in ten, but another choice of orbitals often changes a share by 10 to 60% of itself, and typically moves a centre by 0.1 eV, or by 0.3 for an early metal's d and 0.7 for a metal's p."}, "notes": ["Our DFT code projects the states on free atoms' orbitals, made orthogonal by Löwdin's method, and our own script averages over energy, so counts and shares are approximate.", "A shell's centre is the mean energy of the middle 80% of its filled states, over all its element's atoms, and its marks are the means around their 10% and 90% points. Its count includes its share of the bonds, so a formally empty shell has one too.", "Energies are from the Fermi level, and states are counted down to −12 eV, or −17 for Ga 4s and Ga 4p. A shell may have gaps between its marks, so its centre is a mean and needn't be a level. Weight in a distant band can pull a mark far out, and the centre too.", "Densities of states are of both spins, and are converged to about 5%, except beside narrow peaks and in dips. Those at the Fermi level are averaged over about 0.1 eV, so beside a steep edge they take in its tail.", "The rest of the states lies in shells that aren't named, such as most elements' outer s, or in no orbital, as between the atoms. Most metals' empty p shells aren't projected on, so their neighbours' counts and shares take in part of that weight.", "The empty d shell of Sr is projected on for the shares, and not for the counts.", "The d shell of Sr is wide enough to take in part of the neighbours' states, so its weight at the Fermi level can be too high."], "structure": {"cell": {"a": 11.321, "b": 4.749, "c": 9.12, "beta": 109.78}, "sites": [["Sr", "2a", 0, 0, 0], ["Sr", "4i", 0.3624, 0, 0.3112], ["Ag", "4i", 0.1058, 0, 0.4217], ["Ag", "4i", 0.2769, 0, 0.9277], ["Ga", "4i", 0.3411, 0, 0.671]], "relaxed_in": "r²SCAN", "starting_structure": "a calculated one from the Alexandria database"}, "values": {"filled_shells": {"Ag 4d": {"electrons_per_atom": 9.8, "centre_eV": -5.0, "lower_mark_eV": -5.5, "upper_mark_eV": -4.4}, "Ga 4s": {"electrons_per_atom": 1.6, "centre_eV": -6.0, "lower_mark_eV": -7.6, "upper_mark_eV": -1.8}, "Ga 4p": {"electrons_per_atom": 2.9, "centre_eV": -1.82, "lower_mark_eV": -5.0, "upper_mark_eV": -0.2}}, "states_at_the_fermi_level_per_eV_per_atom": 0.56, "mean_states_per_eV_per_atom_in_ranges_from_the_fermi_level": {"−1.5 to 0 eV": 0.42, "−0.3 to 0 eV": 0.54, "0 to 0.3 eV": 0.53, "0 to 1.5 eV": 0.5}, "shares_at_the_fermi_level_percent": {"Ga 4p": 42, "Sr 4d": 33, "Ag 4d": 4, "Ga 4s": 2, "the rest": 20}, "states_at_the_fermi_level_per_eV_per_atom_of_its_element": {"Sr 4d": 0.54, "Ag 4d": 0.046, "Ga 4s": 0.04, "Ga 4p": 1.06}}, "ground_state": {"method": "r²SCAN", "program": "our DFT code", "energy_above_hull_meV_per_atom": 63, "magnetic_order": "none"}, "notes_on_the_results": {"notes": ["Within 1.5 eV of the Fermi level the density of states, per eV and atom and averaged over about 0.1 eV, is highest (0.66) at +0.40 eV. Within 1.5 eV of the Fermi level it is lowest (0.30) at −1.25 eV."]}, "run_times": {"this_property": ["Our DFT code, r²SCAN single point with density of states, 2 runs (9 atoms, 256 k-points, 1,800-point k-mesh for the density of states): 39 to 50 s each on 16 vCPUs (AMD EPYC).", "Of these, the runs added for the analysis of the shells (methods run: r²SCAN) used 10 vCPU-minutes.", "Of these, the runs added for the analysis of the Fermi level (methods run: r²SCAN) used 13 vCPU-minutes.", "A calculation may also rest on runs that weren't added for it."]}}